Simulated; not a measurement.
{"formula": "BaSO3", "space_group": "Pm", "property": "refractive index and optical absorption", "method": {"name": "r²SCAN by independent particles, moved to HSE06's gap, without excitons, local fields, phonons or spin–orbit coupling", "program": "dft", "known_error": "In our tests on 54 crystals with direct gaps over 1.2 eV, it missed the refractive index measured below the gap by 3% on average, while Abbe numbers were about a quarter too high, and absorption near the edge was often only half the measured."}, "notes": ["Coordinates of k are in the reciprocal axes of the conventional cell.", "The remaining notes are on the crystal's structure and ground state.", "The gap in r²SCAN is typically 20 to 30% too narrow, by our tests."], "caution": "The crystal's structure or ground state is in some doubt; see the notes after the results.", "values": {"refractive_index_at_long_wavelengths": 1.73, "electronic_permittivity": 3.01, "refractive_index_at_589_nm": 1.76, "refractive_index_at_589_nm_by_polarisation": {"nearly perpendicular to the ab plane": 1.73, "at 4° from a": 1.76, "along b": 1.78}, "birefringence_at_long_wavelengths": 0.049, "birefringence_at_589_nm": 0.052, "abbe_number": 51, "onset_of_direct_absorption_at_1_per_μm_eV": 6.13, "onset_above_band_gap_eV": 0.13, "onset_of_direct_absorption_at_10_per_μm_eV": 6.23, "direct_absorption_at_589_nm_per_μm": 0, "efficiency_of_an_ideal_solar_cell_0.5_μm_thick_by_direct_absorption_percent": 0.0}, "structure": {"cell": {"a": 4.662, "b": 5.49, "c": 6.842, "beta": 107.72}, "sites": [["Ba", "1a", 0, 0, 0], ["Ba", "1b", 0.3023, 0.5, 0.5545], ["S", "1a", 0.7249, 0, 0.4558], ["S", "1b", 0.5004, 0.5, 0.0907], ["O", "1a", 0.3807, 0, 0.4061], ["O", "1b", 0.1924, 0.5, 0.1302], ["O", "2c", 0.4853, 0.279, 0.9504], ["O", "2c", 0.8289, 0.2204, 0.598]], "relaxed_in": "r²SCAN", "starting_structure": "a calculated one from the Alexandria database"}, "ground_state": {"method": "r²SCAN", "program": "dft", "energy_above_hull_meV_per_atom": 100, "magnetic_order": "none"}, "notes_on_the_results": {"notes": ["Every transition is moved up by 1.02 eV, which makes the least direct gap 6.13 eV, as in HSE06. The band gap in HSE06 is 6.00 eV, and without phonons nothing is absorbed between the two.", "The transition across r²SCAN's least direct gap, at a point near k = (0.5, 0.19, −0.5), is weak: its Kane energy 2|p|²/m is 0.52 eV, as a mean over polarisations. The first transition at that point whose mean Kane energy is 1 eV or more lies 0.78 eV higher. But absorption is strong just above that gap, so the transition across the least direct gap doesn't describe the edge.", "Some polarisation reaches 1 per μm at 6.13 eV, and at 6.31 eV all of them do, a spread of 0.18 eV. The first polarisation lies along b and the last at 35° from c, 90° apart.", "Up to 13 eV, the mean ε₂, smoothed, has peaks of 2.1 at 7.0 eV, 2.3 at 9.0 eV and 3.1 at 10.7 eV.", "The onsets share the error of HSE06's gap. In our tests on crystals other than halides to which it gave 4 to 6 eV, HSE06 missed 14 measured band gaps by 0.4 eV on average, nearly always too narrow, and 28 edges of absorption by as much, either way.", "The remaining notes are on the crystal's structure and ground state.", "Another structure of this formula, one from the Materials Project in space group P2_1/m, lies 14 meV per atom below the crystal."]}, "run_times": {"this_property": ["HSE06 single point with band energies (10 atoms, 36 k-points, bands at 8 k-points): 22 s on 16 vCPUs (AMD EPYC).", "r²SCAN single point with independent-particle optics, 2 runs (10 atoms, 96 k-points): 22 s (1 k-point for the optics, 32 empty bands) and 9.2 min (45 empty bands) on 4 vCPUs (AMD EPYC).", "Together these used 44 vCPU-minutes."]}}